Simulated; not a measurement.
{"formula": "La5Bi3", "space_group": "P6_3/mcm", "property": "phonon-limited electrical resistivity", "method": {"name": "An attempt at harmonic phonons and their coupling to each spin's electrons by linear response in PBEsol, without spin–orbit coupling", "program": "dft", "known_error": "It leaves out magnons and disorder of the spins, and in our tests it gave 0.24 to 0.79 times the measured resistivities of seven magnets that are ordered at 300 K, and Fe's current a polarisation of 21%, against 77% measured in a film (arXiv:2412.20531)."}, "notes": ["It's in PBEsol since we don't run r²SCAN's linear response on magnets."], "caution": "The crystal's structure or ground state is in some doubt; see the notes after the results.", "values": {"resistivity_300K_microohm_cm": null}, "structure": {"cell": {"a": 9.688, "c": 6.7}, "sites": [["La", "4d", "1/3", "2/3", 0], ["La", "6g", 0.2522, 0, 0.25], ["Bi", "6g", 0.6156, 0, 0.25]], "relaxed_in": "r²SCAN+rVV10", "starting_structure": "a calculated one from the Materials Project"}, "ground_state": {"method": "r²SCAN+rVV10", "program": "dft", "energy_above_hull_meV_per_atom": 12, "magnetic_order": "ferromagnetic", "kind_of_order_is_decided_in_this_method": false}, "notes_on_the_results": {"notes": ["No value is given. PBEsol loses its moments, so the response would be of another state than the ground state's. Either state may be the real one.", "The remaining notes are on the crystal's structure and ground state.", "Learned potentials relaxed some other structures of this formula and put them higher, and DFT didn't calculate them, so one may still be lower.", "The magnetic order is undecided, since the lowest states are too close to rank with confidence. DFT often gives a metal weak moments that the real one lacks, so this one's may not be real."]}, "run_times": {"this_property": ["PBEsol single point, 2 runs (16 atoms): 25 s (36 k-points, spin-polarised) and 28 s (200 k-points) on 4 vCPUs (AMD EPYC).", "PBEsol single point (16 atoms, 200 k-points, spin-polarised): 21 s on 16 vCPUs (AMD EPYC).", "PBEsol relaxation (16 atoms, 96 k-points, 5 steps): 13 s on 16 vCPUs (AMD EPYC).", "Together these used 13 vCPU-minutes."]}}